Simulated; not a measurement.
{"formula": "AgBi2Se3Cl", "space_group": "P2_1/m", "property": "point defect", "of": {"defect": "Bi on Ag's site"}, "method": {"name": "HSE06 supercell at one k-point, with the atoms held where r²SCAN+rVV10 left them after a search in PBEsol, and corrected for its size", "program": "VASP 6.6.1, with our DFT code for the band gap and the permittivities, and pydefect 0.10.1 for the correction"}, "notes": ["Charges from +4 to +2 were calculated, in a supercell of 56 atoms whose images lie 11.5 Å apart. There, at one mean-value k-point, away from Γ, VASP relaxed ten defect structures with PBEsol, and then, with r²SCAN+rVV10, the best at each charge that the defect held. A relaxation stops, often at its first step in the second functional, once it is predicted to gain under 4 meV more in the first or 8 meV in the second, and that gain is counted. One that runs out of steps may have up to 50 meV left. The size correction (after Kumagai and Oba) uses a static permittivity of 21 to 115 by axis.", "Only the nearest neighbours are listed, so longer bonds may be left out.", "A shallow level's depth isn't the hybrid's own, since the model takes its mass and permittivity from the study in r²SCAN.", "The remaining notes are on the crystal's structure and ground state.", "r²SCAN+rVV10 puts Cu's and Ag's filled d levels too high, so such a compound's gap is typically 0.6 to 1.1 eV too narrow, and can close.", "With spin–orbit coupling a gap in r²SCAN+rVV10 is usually too narrow, so it needn't be nearer the real one than the gap without."], "caution": "Some of these results are doubtful; see the notes after them.", "structure": {"cell": {"a": 8.025, "b": 4.105, "c": 11.145, "beta": 104.13}, "sites": [["Ag", "2e", 0.0488, 0.25, 0.4136], ["Bi", "2e", 0.1912, 0.25, 0.9329], ["Bi", "2e", 0.5334, 0.25, 0.3425], ["Se", "2e", 0.0458, 0.25, 0.151], ["Se", "2e", 0.2024, 0.25, 0.6649], ["Se", "2e", 0.69, 0.25, 0.5884], ["Cl", "2e", 0.5948, 0.25, 0.9021]], "relaxed_in": "r²SCAN+rVV10", "starting_structure": "a measured one from the Crystallography Open Database"}, "values": {"host_band_gap_eV": 1.1, "stable_charges": [2, 1, 0], "further_charges_may_be_stable": true, "transition_levels": [{"charges": "+2/+1", "above_valence_band_eV": 1.1, "below_conduction_band_eV": 0.0, "kind": "shallow donor"}, {"charges": "+1/0", "above_valence_band_eV": 1.1, "below_conduction_band_eV": 0.0, "kind": "shallow donor"}]}, "ground_state": {"method": "r²SCAN+rVV10", "program": "our DFT code", "energy_above_hull_meV_per_atom": 0, "magnetic_order": "none"}, "notes_on_the_results": {"notes": ["VASP then ran HSE06 on one of the defect's structures and on the perfect cell, with the atoms held. Those are the states that were stable in r²SCAN or might become so, and the hybrid hasn't tested any other charge. The valence-band top is the perfect cell's highest level, moved by r²SCAN's step from its k-point to the true top, and the gap of 1.1 eV is HSE06's by our DFT code. These values leave out spin–orbit coupling, which narrows the ground state's gap by 0.23 eV.", "As the Fermi level rises through the gap, the defect's charge goes from +2 to +1, then 0. (+2/+1) is shallow: no supercell had that charge, and a hydrogen-like model with a calculated band mass of 0.29 free-electron masses binds it by under 0.01 eV. (+1/0) is shallow: no supercell had that charge, and a hydrogen-like model with a calculated band mass of 0.29 free-electron masses binds it by under 0.01 eV. No negative state was found to be stable in the gap.", "Counting from the valence-band top, the study from r²SCAN+rVV10's energies, in the same gap, has (+2/+1) shallow, under 0.01 eV from the conduction-band bottom by a hydrogen-like model; (+1/0) shallow, under 0.01 eV from the conduction-band bottom by a hydrogen-like model.", "At a charge of +2, it has 6 Se at 2.86 to 2.95 Å and 2 Ag at 3.39 Å, where Ag had 6 Se at 2.77 to 2.94 Å and 2 Ag at 3.05 Å.", "No run was made at a charge of +1 and 0, so a deeper state there isn't ruled out. No run was made at a negative charge, since the search stops where PBEsol shows no level of the defect's own for more electrons, so such a state isn't ruled out."], "on_the_method": {"known_error": "This sort of defect wasn't checked systematically, but donors' levels deeper than 0.1 eV were 0.3 eV from measured ones on average, and anion vacancies' 0.5 eV."}}, "run_times": {"this_property": ["Our DFT code, r²SCAN single point (14 atoms, 30 k-points): 15 s on 4 vCPUs (AMD EPYC).", "Our DFT code, r²SCAN single point (14 atoms, 120 k-points): 10 s on 16 vCPUs (AMD EPYC).", "Our DFT code, r²SCAN single point with band energies, 2 runs (14 atoms, 70 k-points): 16 s (bands at 79 k-points) and 20 s (bands at 134 k-points) on 16 vCPUs (AMD EPYC).", "Our DFT code, r²SCAN single point with band energies, 3 runs (14 atoms, 70 k-points): from 20 s (bands at 5 k-points) to 22 s (bands at 10 k-points) on 4 vCPUs (AMD EPYC), summing to 63 s.", "Our DFT code, HSE06 single point with band energies (14 atoms, 48 k-points, bands at 6 k-points): 5.1 min on 16 vCPUs (AMD EPYC).", "Our DFT code, HSE06 single point (14 atoms, 48 k-points): 3.6 min on 16 vCPUs (AMD EPYC).", "Our DFT code, r²SCAN single point with band energies (14 atoms, 70 k-points, bands at 4 k-points): 19 s on 4 vCPUs (AMD EPYC).", "Our DFT code, r²SCAN DFPT Γ-point phonons, permittivity and Born charges with their ground state (14 atoms, 70 k-points, 270-point k-mesh for the density and further k-points of its own for the field's response): 5.3 min on 16 vCPUs (AMD EPYC).", "Our DFT code, r²SCAN DFPT Γ-point phonons with their ground state (14 atoms, 240 k-points): 2.6 min on 16 vCPUs (AMD EPYC).", "pydefect, finite-size charge corrections, 12 runs: 2 to 4 s each on 4 vCPUs, summing to 37 s.", "Its runs, timed or not, include those on the perfect crystal, and the semilocal search for the defect's structures."]}}